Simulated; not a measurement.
{"series": "Core levels after adsorption of the methylaluminium chlorides on bare Mo(110)", "what_changes": "the number of Cl", "about": "These values are gathered from the members' own records, and the series may have further members that aren't given here. A pair of members is compared in the methods that have both. The methods disagree on it if two put it in opposite orders, each by more than any stated margin, and it's otherwise too close to tell if one is within that margin. Signs are counted likewise. A percentage is null where the mean size is within the margin. Agreement between methods doesn't show that they're right.", "quantities": [{"quantity": "Al 2p3/2 binding energy from the Fermi level, in eV", "methods_and_checks": ["Plane-wave PAW DFT in VASP 6.6.1, as the difference of total energies with and without a core hole, corrected on a surface for the hole's periodic images. Each functional takes the same structure, which r²SCAN+rVV10 in our DFT code relaxed, mostly from a learned potential's proposal. Each element's binding energies are tied to one measured line, so the functionals' agreement on their size shows little, and it's their changes between members that test them. The runs have a frozen core, and on our test molecules r²SCAN's 2p shifts of Al, Si, P and S were on average 6 to 7% larger than all-electron PySCF's, by up to 0.6 eV, and some metals' were off by as large a share or more. A small shift whose initial- and final-state parts nearly cancel can be off by a larger one. A member with unlike atoms of an element gives the sort that its note names. Unless the quantity names an element, that atom can be of another element from one member to the next, as the one that binds comes first. Outside metals each face has its own zero, its vacuum level, so a change of binding energy between faces includes that of their potentials, and spectra wouldn't show it as it stands. Members can differ in their site and coverage, and their own records have the known errors."], "members": [{"member": "AlMe3", "note": "2p3/2 of Al in AlMe3, bonded to 3 C, and to 3 Mo of the surface; its sort is unchecked against measurements", "r²SCAN": 72.22, "RPBE": 72.25, "PBEsol": 72.2}, {"member": "AlMe2Cl", "note": "2p3/2 of Al in AlMe2Cl, bonded to 2 C and Cl, and to 3 Mo of the surface; its sort is unchecked against measurements", "r²SCAN": 72.8, "RPBE": 72.81, "PBEsol": 72.75}, {"member": "AlMeCl2", "note": "2p3/2 of Al in AlMeCl2, bonded to C and 2 Cl, and to 2 Mo of the surface; its sort is unchecked against measurements", "r²SCAN": 73.21, "RPBE": 73.21, "PBEsol": 73.17}, {"member": "AlCl3", "note": "2p3/2 of Al in AlCl3, bonded to 3 Cl, and to 2 Mo of the surface; its sort is unchecked against measurements", "r²SCAN": 73.72, "RPBE": 73.66, "PBEsol": 73.6}], "agreement": {"margin": 0.1, "all methods": {"on_each_member's_sign": {"agree": 4, "disagree": 0}, "on_each_pair's_order": {"agree": 6, "disagree": 0}}, "RPBE against r²SCAN": {"on_each_member's_sign": {"agree": 4, "disagree": 0}, "on_each_pair's_order": {"agree": 6, "disagree": 0}, "mean_difference": -0.005, "mean_absolute_difference_as_percent_of_the_mean_size": 0.0, "mean_absolute_difference_in_changes_between_members_as_percent_of_their_mean_size": 5.7}, "PBEsol against r²SCAN": {"on_each_member's_sign": {"agree": 4, "disagree": 0}, "on_each_pair's_order": {"agree": 6, "disagree": 0}, "mean_difference": -0.0575, "mean_absolute_difference_as_percent_of_the_mean_size": 0.1, "mean_absolute_difference_in_changes_between_members_as_percent_of_their_mean_size": 6.3}}}, {"quantity": "shift of the named atom's line from the free molecule's, in eV", "methods_and_checks": ["Plane-wave PAW DFT in VASP 6.6.1, as the difference of total energies with and without a core hole, corrected on a surface for the hole's periodic images. Each functional takes the same structure, which r²SCAN+rVV10 in our DFT code relaxed, mostly from a learned potential's proposal. Each element's binding energies are tied to one measured line, so the functionals' agreement on their size shows little, and it's their changes between members that test them. The runs have a frozen core, and on our test molecules r²SCAN's 2p shifts of Al, Si, P and S were on average 6 to 7% larger than all-electron PySCF's, by up to 0.6 eV, and some metals' were off by as large a share or more. A small shift whose initial- and final-state parts nearly cancel can be off by a larger one. A member with unlike atoms of an element gives the sort that its note names. Unless the quantity names an element, that atom can be of another element from one member to the next, as the one that binds comes first. Outside metals each face has its own zero, its vacuum level, so a change of binding energy between faces includes that of their potentials, and spectra wouldn't show it as it stands. Members can differ in their site and coverage, and their own records have the known errors."], "members": [{"member": "AlMe3", "note": "2p3/2 of Al in AlMe3, bonded to 3 C, and to 3 Mo of the surface; counted from free AlMe3's Al bonded to 3 C; its sort is unchecked against measurements", "r²SCAN": -2.49, "RPBE": -2.58, "PBEsol": -2.38}, {"member": "AlMe2Cl", "note": "2p3/2 of Al in AlMe2Cl, bonded to 2 C and Cl, and to 3 Mo of the surface; counted from free AlMe2Cl's Al bonded to 2 C and Cl; its sort is unchecked against measurements", "r²SCAN": -3.02, "RPBE": -3.08, "PBEsol": -2.88}, {"member": "AlMeCl2", "note": "2p3/2 of Al in AlMeCl2, bonded to C and 2 Cl, and to 2 Mo of the surface; counted from free AlMeCl2's Al bonded to C and 2 Cl; its sort is unchecked against measurements", "r²SCAN": -3.7, "RPBE": -3.7, "PBEsol": -3.48}, {"member": "AlCl3", "note": "2p3/2 of Al in AlCl3, bonded to 3 Cl, and to 2 Mo of the surface; counted from free AlCl3's Al bonded to 3 Cl; its sort is unchecked against measurements", "r²SCAN": -4.28, "RPBE": -4.28, "PBEsol": -4.06}], "agreement": {"margin": 0.1, "all methods": {"on_each_member's_sign": {"agree": 4, "disagree": 0}, "on_each_pair's_order": {"agree": 6, "disagree": 0}}, "RPBE against r²SCAN": {"on_each_member's_sign": {"agree": 4, "disagree": 0}, "on_each_pair's_order": {"agree": 6, "disagree": 0}, "mean_difference": -0.0375, "mean_absolute_difference_as_percent_of_the_mean_size": 1.1, "mean_absolute_difference_in_changes_between_members_as_percent_of_their_mean_size": 5.5}, "PBEsol against r²SCAN": {"on_each_member's_sign": {"agree": 4, "disagree": 0}, "on_each_pair's_order": {"agree": 6, "disagree": 0}, "mean_difference": 0.173, "mean_absolute_difference_as_percent_of_the_mean_size": 5.1, "mean_absolute_difference_in_changes_between_members_as_percent_of_their_mean_size": 6.8}}}, {"quantity": "C 1s binding energy from the Fermi level, in eV", "methods_and_checks": ["Plane-wave PAW DFT in VASP 6.6.1, as the difference of total energies with and without a core hole, corrected on a surface for the hole's periodic images. Each functional takes the same structure, which r²SCAN+rVV10 in our DFT code relaxed, mostly from a learned potential's proposal. Each element's binding energies are tied to one measured line, so the functionals' agreement on their size shows little, and it's their changes between members that test them. The runs have a frozen core, and on our test molecules r²SCAN's 2p shifts of Al, Si, P and S were on average 6 to 7% larger than all-electron PySCF's, by up to 0.6 eV, and some metals' were off by as large a share or more. A small shift whose initial- and final-state parts nearly cancel can be off by a larger one. A member with unlike atoms of an element gives the sort that its note names. Unless the quantity names an element, that atom can be of another element from one member to the next, as the one that binds comes first. Outside metals each face has its own zero, its vacuum level, so a change of binding energy between faces includes that of their potentials, and spectra wouldn't show it as it stands. Members can differ in their site and coverage, and their own records have the known errors."], "members": [{"member": "AlMe3", "note": "1s of C in AlMe3, bonded to 3 H and Al, and to Mo of the surface; its sort is unchecked against measurements", "r²SCAN": 283.46, "RPBE": 283.51, "PBEsol": 283.53}, {"member": "AlMe2Cl", "note": "1s of C in AlMe2Cl, bonded to 3 H and Al; its sort is unchecked against measurements", "r²SCAN": 283.47, "RPBE": 283.52, "PBEsol": 283.55}, {"member": "AlMeCl2", "note": "1s of C in AlMeCl2, bonded to 3 H and Al; its own record has a doubt; its sort is unchecked against measurements", "r²SCAN": 283.34, "RPBE": 283.43, "PBEsol": 283.42}], "agreement": {"margin": 0.1, "all methods": {"on_each_member's_sign": {"agree": 3, "disagree": 0}, "on_each_pair's_order": {"agree": 0, "disagree": 0, "too_close_to_tell": 3}}, "RPBE against r²SCAN": {"on_each_member's_sign": {"agree": 3, "disagree": 0}, "on_each_pair's_order": {"agree": 0, "disagree": 0, "too_close_to_tell": 3}, "mean_difference": 0.0633, "mean_absolute_difference_as_percent_of_the_mean_size": 0.0, "mean_absolute_difference_in_changes_between_members_as_percent_of_their_mean_size": null}, "PBEsol against r²SCAN": {"on_each_member's_sign": {"agree": 3, "disagree": 0}, "on_each_pair's_order": {"agree": 2, "disagree": 0, "too_close_to_tell": 1}, "mean_difference": 0.0767, "mean_absolute_difference_as_percent_of_the_mean_size": 0.0, "mean_absolute_difference_in_changes_between_members_as_percent_of_their_mean_size": null}}}, {"quantity": "shift from the substrate's own line, of a surface atom that the species has changed, in eV", "methods_and_checks": ["Plane-wave PAW DFT in VASP 6.6.1, as the difference of total energies with and without a core hole, corrected on a surface for the hole's periodic images. Each functional takes the same structure, which r²SCAN+rVV10 in our DFT code relaxed, mostly from a learned potential's proposal. Each element's binding energies are tied to one measured line, so the functionals' agreement on their size shows little, and it's their changes between members that test them. The runs have a frozen core, and on our test molecules r²SCAN's 2p shifts of Al, Si, P and S were on average 6 to 7% larger than all-electron PySCF's, by up to 0.6 eV, and some metals' were off by as large a share or more. A small shift whose initial- and final-state parts nearly cancel can be off by a larger one. A member with unlike atoms of an element gives the sort that its note names. Unless the quantity names an element, that atom can be of another element from one member to the next, as the one that binds comes first. Outside metals each face has its own zero, its vacuum level, so a change of binding energy between faces includes that of their potentials, and spectra wouldn't show it as it stands. Members can differ in their site and coverage, and their own records have the known errors."], "members": [{"member": "AlMe3", "note": "3d5/2 of surface Mo bonded to 10 Mo, and to C and Al of the species; its sort is unchecked against measurements", "r²SCAN": -0.14, "RPBE": -0.16, "PBEsol": -0.15}, {"member": "AlMe2Cl", "note": "3d5/2 of surface Mo bonded to 10 Mo, and to Cl and Al of the species; its sort is unchecked against measurements", "r²SCAN": -0.2, "RPBE": -0.2, "PBEsol": -0.2}, {"member": "AlMeCl2", "note": "3d5/2 of surface Mo bonded to 10 Mo, and to Cl and Al of the species; its sort is unchecked against measurements", "r²SCAN": 0.0, "RPBE": -0.03, "PBEsol": -0.02}, {"member": "AlCl3", "note": "3d5/2 of surface Mo bonded to 10 Mo, and to Cl and Al of the species; its sort is unchecked against measurements", "r²SCAN": 0.0, "RPBE": -0.03, "PBEsol": -0.02}], "agreement": {"margin": 0.1, "all methods": {"on_each_member's_sign": {"agree": 2, "disagree": 0, "too_close_to_tell": 2}, "on_each_pair's_order": {"agree": 4, "disagree": 0, "too_close_to_tell": 2}}, "RPBE against r²SCAN": {"on_each_member's_sign": {"agree": 2, "disagree": 0, "too_close_to_tell": 2}, "on_each_pair's_order": {"agree": 4, "disagree": 0, "too_close_to_tell": 2}, "mean_difference": -0.02, "mean_absolute_difference_as_percent_of_the_mean_size": null, "mean_absolute_difference_in_changes_between_members_as_percent_of_their_mean_size": 13.5}, "PBEsol against r²SCAN": {"on_each_member's_sign": {"agree": 2, "disagree": 0, "too_close_to_tell": 2}, "on_each_pair's_order": {"agree": 4, "disagree": 0, "too_close_to_tell": 2}, "mean_difference": -0.0125, "mean_absolute_difference_as_percent_of_the_mean_size": null, "mean_absolute_difference_in_changes_between_members_as_percent_of_their_mean_size": 9.5}}}, {"quantity": "Cl 2p3/2 binding energy from the Fermi level, in eV", "methods_and_checks": ["Plane-wave PAW DFT in VASP 6.6.1, as the difference of total energies with and without a core hole, corrected on a surface for the hole's periodic images. Each functional takes the same structure, which r²SCAN+rVV10 in our DFT code relaxed, mostly from a learned potential's proposal. Each element's binding energies are tied to one measured line, so the functionals' agreement on their size shows little, and it's their changes between members that test them. The runs have a frozen core, and on our test molecules r²SCAN's 2p shifts of Al, Si, P and S were on average 6 to 7% larger than all-electron PySCF's, by up to 0.6 eV, and some metals' were off by as large a share or more. A small shift whose initial- and final-state parts nearly cancel can be off by a larger one. A member with unlike atoms of an element gives the sort that its note names. Unless the quantity names an element, that atom can be of another element from one member to the next, as the one that binds comes first. Outside metals each face has its own zero, its vacuum level, so a change of binding energy between faces includes that of their potentials, and spectra wouldn't show it as it stands. Members can differ in their site and coverage, and their own records have the known errors."], "members": [{"member": "AlMe2Cl", "note": "2p3/2 of Cl in AlMe2Cl, bonded to Al, and to Mo of the surface; its sort is unchecked against measurements", "r²SCAN": 199.02, "RPBE": 199.02, "PBEsol": 199.02}, {"member": "AlMeCl2", "note": "2p3/2 of Cl in AlMeCl2, bonded to Al, and to 2 Mo of the surface; its sort is unchecked against measurements", "r²SCAN": 199.33, "RPBE": 199.34, "PBEsol": 199.36}, {"member": "AlCl3", "note": "2p3/2 of Cl in AlCl3, bonded to Al, and to 2 Mo of the surface; its sort is unchecked against measurements", "r²SCAN": 199.32, "RPBE": 199.32, "PBEsol": 199.35}], "agreement": {"margin": 0.1, "all methods": {"on_each_member's_sign": {"agree": 3, "disagree": 0}, "on_each_pair's_order": {"agree": 2, "disagree": 0, "too_close_to_tell": 1}}, "RPBE against r²SCAN": {"on_each_member's_sign": {"agree": 3, "disagree": 0}, "on_each_pair's_order": {"agree": 2, "disagree": 0, "too_close_to_tell": 1}, "mean_difference": 0.00333, "mean_absolute_difference_as_percent_of_the_mean_size": 0.0, "mean_absolute_difference_in_changes_between_members_as_percent_of_their_mean_size": 3.2}, "PBEsol against r²SCAN": {"on_each_member's_sign": {"agree": 3, "disagree": 0}, "on_each_pair's_order": {"agree": 2, "disagree": 0, "too_close_to_tell": 1}, "mean_difference": 0.02, "mean_absolute_difference_as_percent_of_the_mean_size": 0.0, "mean_absolute_difference_in_changes_between_members_as_percent_of_their_mean_size": 9.7}}}]}